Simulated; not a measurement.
{"formula": "AgCuGeSe3", "space_group": "Cc", "property": "second-order optical susceptibility", "method": {"name": "r²SCAN perturbation theory to third order, for the electrons at low frequency with the ions held", "program": "The DFT code, with our own scripts for the figures over directions", "known_error": "The error of these figures isn't known, since our tests against measurement counted no such run."}, "notes": ["The response has local fields but no excitons, and keeps r²SCAN's own gap, which is about 0.1 eV on its k-mesh, though a mesh can miss the band edges.", "Copper's filled 3d levels lie too high in r²SCAN, which often makes the gap far too narrow, so the electrons' response may be several times too large.", "The remaining notes are on the crystal's structure and ground state.", "r²SCAN puts Cu's and Ag's filled d levels too high, so such a compound's gap is typically 0.6 to 1.1 eV too narrow, and can close."], "caution": "Some of these results are doubtful; see the notes after them.", "structure": {"cell": {"a": 7.029, "b": 12.172, "c": 7.079, "beta": 111.36}, "sites": [["Ag", "4a", 0, 0.2505, 0], ["Cu", "4a", -0.0023, 0.0849, 0.4864], ["Ge", "4a", 0.0222, 0.417, 0.5151], ["Se", "4a", 0.3703, 0.0724, 0.6349], ["Se", "4a", 0.3823, 0.4305, 0.6252], ["Se", "4a", 0.4028, 0.2474, 0.103]], "relaxed_in": "r²SCAN", "starting_structure": "a calculated one from the Materials Project"}, "values": {"powder_d_pm_per_V": null, "largest_d_with_pump_and_harmonic_polarised_alike_pm_per_V": null}, "ground_state": {"method": "r²SCAN", "program": "dft", "energy_above_hull_meV_per_atom": 20, "magnetic_order": "none"}, "notes_on_the_results": {"notes": ["This run failed a check, so its figures are only in these notes, as calculated, and aren't given as values. In r²SCAN the gap is only 0.09 eV, under our limit of 0.3 eV, below which a response of third order may be far off. In r²SCAN the least direct gap is only 0.15 eV, under our limit of 0.7 eV, below which a response of third order depends strongly on the gap, and may not be converged.", "d = χ⁽²⁾/2 in pm/V, with x along a, y along b and z normal to both: d₁₂ = −3832, d₃₃ = −3047, d₁₃ = +1874, d₃₂ = +428, d₁₁ = −303, d₃₁ = +203, and symmetry gives the rest.", "Kurtz and Perry's root mean square over orientations, as for a powder, is 2893 pm/V. With the pump and its harmonic polarised alike, d reaches 4511 pm/V, at θ = 87° from z and φ = 126° from x.", "The electrons' refractive index at low frequency is 3.934 for light polarised along a; 4.185 along b; 4.496 along z (x lies along a, and z is normal to a and b). Miller's ratio, the powder's d over the cube of the mean susceptibility of 16.7, is 0.617 pm/V. The run bounds its own numerical error at 45.4 pm/V in an entry of d."]}, "run_times": {"this_property": ["r²SCAN DFPT Raman tensors and χ⁽²⁾ with their ground state (12 atoms, 4×4×4 k-mesh, 891-point k-mesh for the density and further k-points of its own for the field's response): 38 min on 32 vCPUs (AMD EPYC)."]}}